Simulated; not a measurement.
{"formula": "Ta4N5", "space_group": "I4/m", "property": "a calculation that gave no result", "of": {"calculation": "a core-hole calculation", "settings": {"element": "Ta"}}, "method": {"name": "a core-hole calculation, for the crystal as relaxed in r²SCAN", "program": "VASP 6.6.1"}, "structure": {"cell": {"a": 6.866, "c": 4.264}, "sites": [["Ta", "8h", 0.1055, 0.2829, 0], ["N", "2a", 0, 0, 0], ["N", "8h", 0.1915, 0.5918, 0]], "relaxed_in": "r²SCAN", "starting_structure": "a calculated one from the Materials Project"}, "ground_state": {"method": "r²SCAN", "program": "our DFT code", "energy_above_hull_meV_per_atom": 52, "magnetic_order": "none"}, "notes_on_the_results": {"notes": ["The electrons did not reach self-consistency."]}, "run_times": {"this_calculation": ["VASP, r²SCAN ground state with its core levels (9 atoms, 864 k-points): 53 s on 16 vCPUs (Intel Xeon).", "VASP, r²SCAN ΔSCF core-level binding energy from a ground state and a core-hole run, with its SCF unconverged (36 atoms, 4×4×4 k-mesh): 26 min on 16 vCPUs (AMD EPYC).", "Together these used 7.2 vCPU-hours."]}}